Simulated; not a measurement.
{"material": "Fm-3m ZrO₂(110), distorted by relaxation, on Fm-3m TiC(100)", "what": "A dielectric film's permittivity, and the inverse capacitance of its ideal interface, calculated in r²SCAN+rVV10", "check_against_measurements": "The interface capacitance from this method failed its check against measurements, so it is only an ideal, abrupt interface's and shouldn't be taken for a real device's. On six measured capacitors it did worse than guessing, being about 60 m²/F too low for two of amorphous Al₂O₃, for which sapphire stood in, and from 7 too low to 9 too high for the others. The permittivities were far better than guessing, but also missed the bars that were set beforehand: the static one through a few crystals with soft modes, and the electronic one narrowly.", "cell": {"method": "Both lattices are from r²SCAN+rVV10 in VASP, and the electrode is strained to fit the film. This is the pair's smallest fit, whose faces needn't be those that would grow. The learned potential PET-MAD, with D3's dispersion, relaxed 32 placings and chose the endings and how the two lie. r²SCAN+rVV10 in our DFT code then relaxed the stack to 0.01 eV/Å, within any symmetry that it nearly had, and with the electrode's last 3 Å held where that potential left it. The DFT runs have no spin. It wasn't searched for unstable modes, and nothing tests whether the two would react.", "film": {"bulk_lattice_lengths_A": [5.081, 5.081, 5.081], "atoms": 108, "thickness_between_outer_atoms_A": 20.7, "plane_at_the_interface_before_relaxing": "3 Zr and 6 O"}, "electrode": {"bulk_lattice_lengths_A": [4.326, 4.326, 4.326], "atoms": 60, "thickness_between_outer_atoms_A": 8.9, "plane_at_the_interface_before_relaxing": "6 Ti and 6 C", "strain_in_the_plane": "+1.7% and −4.1%"}, "shortest_distance_across": "2.01 Å, from the electrode's Ti to the film's O"}, "warnings": ["Some of these results are doubtful; see the notes after them."], "definitions": "The permittivity is along the film's normal. For a film of thickness t, 1/C per area is t/(ε ε₀) plus this one interface's inverse capacitance, and a capacitor's other interface adds its own. t counts from where the film would begin if all its atoms had the density of its middle, and each Å by which that plane is moved into the film adds 11.29/ε m²/F. A negative value only means that the film acts thinner than t. The added oxide thickness is the same quantity in Å of SiO₂. The electrode's imperfect screening is included. A small part of that, the Fermi level's rise within its bands, was worked out from its levels outside the program. Here t counts from 1.52 Å above the electrode's highest atom. Our DFT code's own output counts t from the input's dielectric_boundary, midway between the two sides, and lacks that small part, so it prints another value.", "with_relaxed_ions": {"method": "r²SCAN+rVV10, on 4×3 k-points with 0.15 eV of Gaussian smearing. A charged sheet over the film draws in 3×10¹² electrons per cm², and the values come from a straight line through the potential's change in the film. The ions relax in its field, at 0 K, with the film free along its normal and in shear but clamped in its plane. Constant forces cancel those that the first relaxation left.", "program": "Our DFT code (PAW, 500 eV)", "known_error": "The permittivity was a median of 4% from measurements at room temperature, on 39 crystals, but four of the five measured above 30 came out 18 to 110% too high. The inverse capacitance failed its check, and in trials on about 40 stacks a thicker film, a tighter relaxation or an electrode's finer k-mesh moved it by up to 0.8 m²/F, but for one that then fell into another structure.", "warnings": ["Some of these results are doubtful; see the notes after them."], "why_null": "The film is too thin or uneven for one permittivity, which varies by 11% in its middle.", "errors_from_the_lines_bend_and_any_leak_alone": {"permittivity": 6.0, "inverse_capacitance_m2_per_F": 0.3}, "static_permittivity": null, "inverse_interface_capacitance_m2_per_F": 2.1, "added_oxide_thickness_A": 0.7, "notes_on_the_results": {"warnings": ["The gate stack's results may be inaccurate because the permittivity varies by 11.3% near the middle of the film. Use a thicker film of one material.", "So high a permittivity rests on a soft mode, and is very sensitive to the lattice and the temperature."]}}, "with_frozen_ions": {"method": "r²SCAN+rVV10, on 4×3 k-points with 0.15 eV of Gaussian smearing. A charged sheet over the film draws in 3×10¹² electrons per cm², and the values come from a straight line through the potential's change in the film. The ions are frozen.", "program": "Our DFT code (PAW, 500 eV)", "known_error": "The permittivity was 5% too high on average, against 36 measured crystals. This inverse capacitance wasn't compared with measurements. A k-mesh twice as fine moved it by up to 0.3 m²/F on ten electrodes. VASP repeated it within 0.5 on five of the six stacks that had a value in both codes.", "warnings": ["Some of these results are doubtful; see the notes after them."], "errors_from_the_lines_bend_and_any_leak_alone": {"permittivity": 0.06, "inverse_capacitance_m2_per_F": 0.3}, "electronic_permittivity": 5.31, "inverse_interface_capacitance_m2_per_F": 3.3, "added_oxide_thickness_A": 1.1, "notes_on_the_results": {"warnings": ["The gate stack's results may be inaccurate because the permittivity varies by 1.1% near the middle of the film. Use a thicker film of one material."]}}, "bulk_crystal": {"method": "The dielectric response of the film's bulk crystal in r²SCAN+rVV10, along the film's normal, at 0 K and in a fixed cell", "program": "our DFT code", "known_error": "Against measurements, the electronic value was 5% too high on average (41 crystals). The static one was a median of 5% off (43), but up to 60% too high where a mode is soft, and over three times too high in rutile.", "pressure_at_this_lattice_GPa": -0.4, "static_permittivity": 37.8, "electronic_permittivity": 5.33}, "structure": {"about": "As relaxed above. The first 108 atoms are the film's.", "cell_in_the_plane_A": [[3.593, 5.081], [-7.185, 5.081]], "symbols": "Zr O O Zr O O Zr O O Zr O O Zr O O Zr O O Zr O O Zr O O Zr O O Zr O O Zr O O Zr O O Zr O O Zr O O Zr O O Zr O O Zr O O Zr O O Zr O O Zr O O Zr O O Zr O O Zr O O Zr O O Zr O O Zr O O Zr O O Zr O O Zr O O Zr O O Zr O O Zr O O Zr O O Zr O O Zr O O Zr O O Ti C Ti C Ti C Ti C Ti C Ti C Ti C Ti C Ti C Ti C Ti C Ti C Ti C Ti C Ti C Ti C Ti C Ti C Ti C Ti C Ti C Ti C Ti C Ti C Ti C Ti C Ti C Ti C Ti C Ti C", "positions_A": "-1.77 7.03 37.10; -3.56 8.31 37.39; -3.56 5.90 37.46; -3.56 4.55 35.86; -1.77 5.68 35.61; -5.36 3.19 35.51; -1.77 7.77 33.44; -3.56 9.13 33.74; -3.56 6.63 33.52; -3.56 5.25 31.94; -1.76 6.50 31.76; -5.36 3.99 31.83; -1.76 7.63 29.94; -3.56 8.67 29.96; -3.56 6.13 30.00; -3.56 5.06 28.22; -1.76 6.54 28.18; -5.35 3.99 28.17; -1.77 7.59 26.38; -3.57 8.62 26.40; -3.56 6.08 26.37; -3.55 5.01 24.58; -1.73 6.52 24.59; -5.38 3.99 24.60; -1.81 7.62 22.86; -3.60 8.64 22.82; -3.57 6.08 22.81; -3.58 5.06 20.94; -1.81 6.55 21.06; -5.41 4.00 21.01; -1.76 7.65 19.41; -3.50 8.79 19.15; -3.47 6.23 19.09; -3.15 5.71 17.04; -1.09 6.35 16.78; -3.20 7.80 16.79; -5.36 7.03 37.10; 0.03 3.23 37.39; 0.03 0.82 37.47; -3.56 9.63 35.86; -5.36 5.68 35.61; 1.83 3.19 35.51; 1.83 2.69 33.44; 0.03 4.05 33.74; 0.03 1.55 33.52; 0.03 0.17 31.94; -5.36 6.50 31.77; 1.83 3.99 31.83; 1.83 2.55 29.93; 0.03 3.59 29.99; 0.03 1.05 30.00; 0.03 -0.02 28.21; -5.36 6.53 28.18; 1.82 3.99 28.19; 1.82 2.50 26.37; 0.02 3.55 26.38; 0.02 1.00 26.39; 0.00 -0.02 24.55; -5.40 6.52 24.57; 1.81 3.98 24.61; 1.85 2.48 22.81; 0.08 3.55 22.73; 0.00 1.01 22.72; 0.04 0.12 20.79; -5.31 6.54 20.99; 1.85 4.02 20.83; 1.83 2.59 19.19; -0.10 3.53 19.25; 0.45 1.04 18.94; -3.60 9.85 17.26; -5.17 5.26 16.86; 1.66 3.63 17.37; -1.77 1.95 37.10; -3.56 3.23 37.39; 0.03 5.90 37.46; 0.03 4.55 35.86; 1.83 5.68 35.61; -1.77 3.19 35.51; -1.77 2.69 33.44; -3.56 4.05 33.74; 0.03 6.63 33.52; 0.03 5.25 31.94; 1.83 6.50 31.77; -1.77 3.99 31.84; -1.77 2.55 29.93; -3.56 3.59 29.98; 0.03 6.14 30.00; 0.03 5.06 28.22; -1.76 1.46 28.18; -1.77 4.00 28.19; -1.76 2.49 26.35; -3.55 3.54 26.36; 0.05 6.08 26.38; 0.04 5.05 24.58; 1.85 6.54 24.56; -1.74 3.98 24.52; -1.76 2.51 22.69; -3.60 3.53 22.79; 0.13 6.09 22.74; 0.00 5.02 21.00; -1.66 1.51 20.79; -1.80 4.07 21.12; -1.93 2.47 18.90; -3.64 3.58 19.30; -0.14 6.12 19.19; 0.01 4.84 17.53; 1.89 6.12 17.52; -1.94 3.99 17.41; 1.47 4.47 6.11; -3.62 9.97 6.00; -3.62 9.97 8.21; 1.47 4.47 8.19; 1.47 4.46 10.36; -3.62 9.97 10.37; -3.61 9.96 12.51; 1.47 4.47 12.54; 1.46 4.44 14.61; -3.66 9.98 14.87; -3.32 7.85 6.11; -1.22 8.28 6.00; -1.23 8.28 8.21; -3.32 7.85 8.19; -3.32 7.85 10.37; -1.22 8.28 10.35; -1.24 8.28 12.55; -3.32 7.85 12.56; -3.33 7.86 14.78; -1.19 8.29 14.67; -0.93 6.16 6.11; 1.17 6.58 6.00; 1.17 6.58 8.21; -0.93 6.16 8.19; -0.93 6.16 10.37; 1.17 6.59 10.36; 1.16 6.58 12.51; -0.94 6.16 12.54; -0.89 6.21 14.78; 1.18 6.59 14.69; -0.33 1.93 6.11; -5.42 7.43 6.00; -5.42 7.43 8.21; -0.33 1.93 8.19; -0.33 1.93 10.37; -5.42 7.43 10.35; -5.41 7.41 12.53; -0.33 1.92 12.55; -0.33 1.95 14.60; -5.44 7.43 14.67; -5.12 5.31 6.11; -3.02 5.74 6.00; -3.02 5.74 8.21; -5.12 5.31 8.19; -5.11 5.31 10.38; -3.02 5.74 10.37; -3.02 5.75 12.55; -5.13 5.31 12.55; -5.14 5.30 14.76; -3.05 5.70 14.78; -2.72 3.62 6.11; -0.63 4.04 6.00; -0.63 4.04 8.21; -2.72 3.62 8.19; -2.73 3.62 10.37; -0.63 4.04 10.37; -0.63 4.07 12.51; -2.71 3.63 12.56; -2.71 3.59 14.62; -0.58 4.04 14.80"}, "notes_on_the_results": {"warnings": ["In the film's middle, bonds have changed by 0.10 Å rms and the spacing by +0.7%. So it is no longer quite the named crystal."]}, "run_times": ["structure search with the learned potential PET-MAD and D3 (168 atoms): 388 s on 16 vCPUs (Intel Xeon).", "r²SCAN+rVV10 relaxation of the stack in our DFT code (168 atoms): 854 s on 32 vCPUs (AMD EPYC).", "r²SCAN+rVV10 gating of the stack with frozen ions in our DFT code (168 atoms): 734 s on 16 vCPUs (AMD EPYC).", "r²SCAN+rVV10 gating of the stack with relaxed ions in our DFT code (168 atoms): 2,111 s on 32 vCPUs (AMD EPYC).", "r²SCAN+rVV10 dielectric response of the bulk crystal in our DFT code (3 atoms): 14 s on 16 vCPUs (AMD EPYC)."]}